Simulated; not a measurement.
{"formula": "Sr2ZrF8", "space_group": "I-42m", "property": "large polarons", "method": {"name": "r²SCAN, by Fröhlich's model and Feynman's solution of it, from the band masses, the Born charges and the vibrations at Γ", "program": "dft", "known_error": "In our tests on six simple semiconductors and halides, the electrons' coupling lay within 20% of the value that follows from measurements in five (listed by Devreese, arXiv:cond-mat/0004497) and was half of it in CuCl (whose measured phonon we took from memory), and holes, edges of d or f bands and compounds of Pb, Bi or Po weren't tested."}, "notes": ["Masses are in electron masses, at the polar phonons' energy from each band edge, and α is the Fröhlich coupling. The model leaves out short-range forces, which can trap a carrier whatever its α.", "Here k is in the reciprocal vectors of the cell that is given.", "The remaining notes are on the crystal's structure and ground state.", "The gap of a halide in r²SCAN is typically 25 to 35% too narrow, by our tests."], "caution": "Some of these results are doubtful; see the notes after them.", "values": {"electron_frohlich_coupling": null, "electron_polaron_binding_meV": null, "electron_polaron_mass_m_e": null, "hole_frohlich_coupling": null, "hole_polaron_binding_meV": null, "hole_polaron_mass_m_e": null, "mean_longitudinal_polar_phonon_meV": null}, "structure": {"cell": {"a": 5.42, "c": 11.668}, "sites": [["Sr", "4e", 0, 0, 0.3318], ["Zr", "2a", 0, 0, 0], ["F", "8i", 0.1708, 0.1708, 0.1572], ["F", "8i", 0.2473, 0.2473, 0.4493]], "relaxed_in": "r²SCAN", "starting_structure": "a calculated one, made by putting other elements into a structure from the Materials Project or the Crystallography Open Database and relaxing it with the learned potential PET-OMat"}, "ground_state": {"method": "r²SCAN", "program": "dft", "energy_above_hull_meV_per_atom": 62, "magnetic_order": "none"}, "notes_on_the_results": {"notes": ["A vibration at Γ is imaginary, at 31i cm⁻¹, so the crystal would distort. That vibration's kinetic energy is 100% F.", "ε∞ is 2.23. What follows is for the undistorted crystal, and leaves out any vibration that stays imaginary with the long wave's own field. By the others, 1/ε∞ − 1/ε₀, as a mean over directions, is 0.398. The longitudinal polar modes that screen most lie between 9 and 74 meV. One mean stands for them only roughly. Of all this, only ε∞ counts as a value.", "Electrons, at the zone-boundary point k = (0, 0, 1): the conductivity mass is 4.8, and α uses ⟨√m⟩² = 4.8. Summed over the polar modes, α is 19.03, and with a mean phonon of 33 meV the length √(ħ/2mω) is 4.9 Å. The polaron is bound by 1380 meV, and its mass is 11000. The polaron's binding and mass are unsure, since so strongly coupled a carrier may well trap itself and hop, which a large polaron's model doesn't describe. None of these numbers for the electrons counts as a value, since the crystal would distort.", "Holes, at a point near k = (0.31, 0.31, 0): the conductivity mass is 4.3, and α uses ⟨√m⟩² = 5.2. Summed over the polar modes, α is 19.90, and with a mean phonon of 33 meV the length √(ħ/2mω) is 4.7 Å. The polaron is bound by 1490 meV, and its mass is 27000. With the band's anisotropy, the coupling is taken to add to the polaron's mass as α = 24.33 would in a round band. By direction and band, the masses run from about 2.6 to 23 or more, so one mass stands for them only roughly. The polaron's binding and mass are unsure, since so strongly coupled a carrier may well trap itself and hop, which a large polaron's model doesn't describe. None of these numbers for the holes counts as a value, since the crystal would distort, and since in r²SCAN another valley at Γ, or a flat stretch of the band, lies within 0.05 eV of their edge, and the model leaves that out."]}, "run_times": {"this_property": ["r²SCAN DFPT Γ-point phonons, permittivity and Born charges with their ground state (11 atoms, 75 k-points, further k-points of its own for the field's response): 15 s on 16 vCPUs (AMD EPYC).", "r²SCAN single point with band energies, 5 runs (11 atoms, 75 k-points): from 6 s (bands at 1 k-point) to 37 s (bands at 92 k-points) on 4 vCPUs (Intel Xeon), summing to 83 s.", "Together these used 9.5 vCPU-minutes."]}}